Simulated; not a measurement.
{"material": "amorphous SiO₂/largely crystalline HfO₂ with an oxide layer of 75% Ca and 25% Sn", "family": "dipole layers between amorphous silica and largely crystalline hafnia", "design": {"dopant": "Sn", "codopant": "Ca", "share": 75}, "added_cations_1e14_per_cm2": {"Ca": 5.44, "Sn": 1.81}, "method": "Learned potentials made this structure. NEP89 quenched the two films, and PET-MAD relaxed them, and then, with every mass set to 25 u, melted the middle of the stack at 5000 K, held it at 3200 K for 4.5 ps, cooled it to 1400 K in 9 ps and then to 100 K, and relaxed it. r²SCAN at 500 eV (PAW, Γ point, dipole correction) then relaxed it for up to 12 steps, towards 0.12 eV/Å. Atoms tagged 0 stayed where the potentials put them, and those tagged 2 moved as one body. The undoped stacks' and crystalline oxides' values were calculated beforehand in the DFT code, with the same PAW files. A threshold shift is the vacuum step of a blank, which is the same stack with a layer of HfO₂, less this stack's.", "check_against_measurements": "This method missed its check: for six elements, differences between mean shifts were 0.32 V off, where 0.25 was allowed and predicting no change gives 0.44. That supports a large change's direction, and not its size. The other quantities are unchecked. No measured shift was compared for Ca. No measured shift was compared for Sn.", "limits": "There is no silicon channel, gate metal or fixed charge, and the layer was put at the interface by hand. The potentials have no explicit long-range electrostatics. PET-MAD's energies favour large dipoles more than r²SCAN's do, so it probably exaggerates differences between layers. The slab's free faces can set its gap. The melt's height is fixed by an assumed volume for each oxide, which the added thickness mostly repeats.", "note": "This is one small glass. Its step scatters from glass to glass by 0.6 to 1.2 V, depending on the layer, so only the mean of many is a prediction. A state's shares are as the DFT code divides it among the atoms, and another division would give other shares.", "zero_of_the_shifts": "The blank only adds HfO₂ to HfO₂, which should shift nothing, yet its vacuum step lies 0.26 ± 0.05 V from that of the stack with no layer, for an unknown cause. So the zero of these shifts is unsure by about that much, and those from the blank were mostly more negative than the measured ones.", "threshold_shift_of_all_cells_V": {"mean": -0.666, "standard_error": 0.08, "cells": 123, "mean_from_the_stack_with_no_layer": -0.394}, "r2SCAN": {"vacuum_step_hafnia_less_silica_eV": -1.52, "slab_gap_eV": 3.592, "highest_filled_state_shares": {"Si": 0.05, "O": 0.93, "Hf": 0.0, "Ca": 0.03, "Sn": 0.0}, "lowest_empty_state_shares": {"Si": 0.01, "O": 0.59, "Hf": 0.1, "Ca": 0.06, "Sn": 0.25}, "threshold_shift_V": -0.397, "largest_force_left_eV_per_angstrom": 0.116, "dopants": {"Ca": {"effective_coordination_number": 4.22, "oxygen_bond_angstrom": 2.311, "share_of_its_oxygens_on_Si": 0.47, "share_of_its_oxygens_on_Hf": 0.53}, "Sn": {"effective_coordination_number": 5.22, "oxygen_bond_angstrom": 2.051, "share_of_its_oxygens_on_Si": 0.0, "share_of_its_oxygens_on_Hf": 0.8}}, "Si_O_Si_bridges": 44, "oxygens_on_one_Si": 8, "O_O_bonds": 0}, "structure_from_the_learned_potentials": {"cell_angstrom": [10.5, 10.5, 29.0], "elements": "Si Si O O Si O Si O O O O O Si O O O Si O O O O Si O O Si O O O O O Si O O O O O O Si O O Si O O O Si O O O O O O Si O Si O O O Si O Si Si O Si Si Si Si Si O Si O Si O O O O Hf O Hf O O Hf O O Hf Hf Hf O Hf Hf O Hf O O O O O O O O Hf Hf O O O Hf Hf O Hf O O O O O Hf O O Hf Hf O O O Hf O O O O O Hf O O O Hf Hf O O O O Hf Hf Hf O O O O Ca O Ca Ca Ca O Ca O Ca O O O O O O Sn Sn O", "tags": "111011001010100101001111001110011000111011100111001000000111101000000110222122221111121121111222212122212212221121122211112111211122212211212121111111111111111111", "positions_angstrom": [[0.094, 7.842, 11.483], [9.428, 3.985, 11.728], [9.636, 7.456, 10.197], [8.092, 8.083, 7.881], [0.123, 2.565, 9.226], [10.053, 7.742, 12.983], [3.524, 4.917, 7.906], [3.116, 3.634, 6.962], [3.173, 8.19, 10.028], [4.098, 6.416, 5.415], [4.166, 3.032, 11.512], [0.769, 2.7, 5.985], [10.296, 0.368, 11.437], [2.774, 8.664, 6.384], [2.64, 6.227, 7.547], [7.73, 1.733, 9.773], [5.498, 5.743, 6.047], [10.358, 3.675, 10.4], [1.29, 6.825, 5.459], [4.812, 10.078, 5.978], [5.525, 9.251, 10.306], [4.379, 4.431, 10.693], [8.314, 5.123, 11.417], [3.7, 0.386, 10.935], [6.309, 0.128, 6.173], [5.06, 5.32, 7.553], [4.289, 7.949, 12.262], [3.769, 5.686, 11.496], [3.421, 4.414, 9.402], [6.863, 2.955, 7.616], [2.055, 2.389, 6.942], [5.181, 1.884, 9.423], [0.423, 0.96, 12.798], [10.346, 6.828, 7.8], [1.585, 2.335, 8.5], [8.13, 5.674, 8.894], [9.76, 7.818, 16.071], [7.724, 1.44, 11.37], [6.155, 1.323, 11.846], [6.619, 6.899, 5.991], [9.189, 9.338, 16.242], [8.664, 0.155, 11.635], [6.557, 6.992, 10.838], [3.594, 10.123, 8.414], [2.75, 7.057, 6.154], [8.475, 2.674, 12.129], [5.96, 4.571, 10.3], [6.62, 8.809, 12.855], [6.418, 1.572, 5.413], [9.166, 7.465, 5.559], [10.38, 10.451, 16.02], [3.431, 10.082, 6.807], [10.021, 4.987, 6.048], [7.791, 7.989, 6.273], [2.642, 0.963, 6.443], [6.151, 4.342, 5.439], [6.517, 0.387, 7.758], [3.152, 7.201, 11.342], [0.518, 9.415, 11.273], [3.985, 9.607, 9.895], [4.775, 1.615, 10.975], [9.66, 3.036, 7.969], [7.229, 5.609, 10.329], [9.029, 7.041, 8.72], [10.364, 6.546, 6.189], [6.956, 3.012, 5.983], [6.589, 1.735, 8.643], [8.534, 3.008, 5.586], [9.867, 3.431, 6.394], [10.316, 4.383, 12.989], [5.844, 8.265, 11.614], [7.341, 9.453, 5.72], [5.941, 7.354, 23.58], [8.333, 9.103, 21.573], [3.133, 0.353, 23.528], [8.175, 2.111, 19.463], [5.612, 2.104, 21.769], [9.75, 0.35, 22.058], [5.94, 0.354, 23.581], [3.084, 9.105, 21.571], [0.099, 7.304, 18.176], [1.65, 3.739, 19.283], [1.63, 0.34, 19.655], [2.803, 2.078, 19.466], [0.091, 4.021, 17.839], [7.084, 9.103, 23.158], [6.937, 3.801, 19.645], [0.23, 0.425, 18.106], [4.499, 7.354, 22.054], [6.78, 2.017, 17.873], [2.705, 9.096, 19.518], [2.828, 2.943, 14.999], [4.158, 7.401, 19.755], [5.612, 5.603, 21.768], [3.083, 2.105, 21.571], [0.691, 0.35, 23.584], [3.083, 5.607, 21.572], [4.702, 7.519, 16.243], [8.381, 3.855, 23.532], [8.012, 5.541, 19.488], [1.836, 5.601, 23.159], [5.94, 3.855, 23.582], [0.361, 9.102, 21.771], [0.1, 4.074, 15.912], [7.086, 5.603, 23.159], [1.836, 2.101, 23.158], [6.609, 5.603, 17.903], [7.085, 2.103, 23.159], [0.691, 3.852, 23.587], [3.132, 3.854, 23.527], [2.683, 10.233, 15.223], [4.154, 3.82, 19.911], [8.333, 2.105, 21.574], [5.489, 3.837, 18.132], [1.619, 7.347, 19.704], [3.133, 7.354, 23.53], [9.748, 7.351, 22.059], [4.5, 3.855, 22.054], [5.218, 0.58, 16.078], [9.45, 3.865, 19.892], [7.866, 9.931, 15.61], [2.716, 5.547, 19.413], [0.361, 5.602, 21.772], [9.329, 5.625, 17.951], [5.408, 3.655, 16.13], [9.448, 7.427, 19.86], [0.36, 2.102, 21.774], [5.497, 0.335, 18.249], [9.583, 2.128, 17.928], [4.222, 0.336, 19.928], [0.692, 7.351, 23.583], [1.837, 9.1, 23.158], [9.749, 3.851, 22.06], [6.435, 9.021, 17.993], [8.382, 7.354, 23.533], [8.382, 0.352, 23.531], [3.811, 9.496, 17.845], [7.928, 9.08, 19.54], [4.5, 0.355, 22.056], [3.332, 1.48, 16.117], [5.611, 9.104, 21.768], [9.212, 9.305, 17.94], [8.333, 5.606, 21.574], [1.372, 8.944, 17.748], [3.655, 5.104, 15.621], [2.035, 7.173, 15.151], [0.706, 2.728, 14.207], [10.45, 6.136, 14.563], [0.801, 9.517, 13.972], [1.561, 7.048, 11.6], [5.995, 9.09, 14.888], [4.178, 2.073, 17.986], [6.881, 1.975, 15.675], [6.95, 0.354, 19.726], [6.918, 7.304, 19.758], [4.039, 5.442, 17.9], [9.501, 0.389, 19.895], [10.452, 1.161, 10.027], [1.753, 1.66, 17.48], [2.892, 8.531, 16.265], [5.455, 7.222, 18.177], [1.36, 5.76, 17.801]]}, "structure_after_r2SCAN": {"cell_angstrom": [10.5, 10.5, 29.0], "elements": "Si Si O O Si O Si O O O O O Si O O O Si O O O O Si O O Si O O O O O Si O O O O O O Si O O Si O O O Si O O O O O O Si O Si O O O Si O Si Si O Si Si Si Si Si O Si O Si O O O O Hf O Hf O O Hf O O Hf Hf Hf O Hf Hf O Hf O O O O O O O O Hf Hf O O O Hf Hf O Hf O O O O O Hf O O Hf Hf O O O Hf O O O O O Hf O O O Hf Hf O O O O Hf Hf Hf O O O O Ca O Ca Ca Ca O Ca O Ca O O O O O O Sn Sn O", "tags": "111011001010100101001111001110011000111011100111001000000111101000000110222122221111121121111222212122212212221121122211112111211122212211212121111111111111111111", "positions_angstrom": [[0.134, 7.811, 11.404], [9.386, 3.926, 11.686], [9.632, 7.419, 10.182], [8.092, 8.083, 7.881], [0.111, 2.517, 9.185], [10.084, 7.754, 12.889], [3.524, 4.917, 7.906], [3.116, 3.634, 6.962], [3.233, 8.131, 9.984], [4.098, 6.416, 5.415], [4.15, 2.991, 11.497], [0.769, 2.7, 5.985], [10.3, 0.315, 11.284], [2.774, 8.664, 6.384], [2.64, 6.227, 7.547], [7.72, 1.754, 9.777], [5.498, 5.743, 6.047], [10.325, 3.572, 10.39], [1.29, 6.825, 5.459], [4.812, 10.078, 5.978], [5.564, 9.238, 10.195], [4.363, 4.398, 10.693], [8.258, 5.044, 11.381], [3.726, 0.327, 10.938], [6.309, 0.128, 6.173], [5.06, 5.32, 7.553], [4.365, 7.951, 12.197], [3.796, 5.65, 11.546], [3.394, 4.444, 9.413], [6.863, 2.955, 7.616], [2.055, 2.389, 6.942], [5.177, 1.865, 9.42], [0.492, 0.958, 12.576], [10.346, 6.828, 7.8], [1.585, 2.335, 8.5], [8.13, 5.674, 8.894], [9.903, 7.816, 15.776], [7.723, 1.394, 11.356], [6.155, 1.285, 11.842], [6.619, 6.899, 5.991], [9.355, 9.352, 15.878], [8.682, 0.115, 11.559], [6.54, 6.95, 10.74], [3.594, 10.123, 8.414], [2.75, 7.057, 6.154], [8.454, 2.616, 12.162], [5.932, 4.524, 10.27], [6.751, 8.826, 12.66], [6.418, 1.572, 5.413], [9.166, 7.465, 5.559], [10.575, 10.431, 15.656], [3.431, 10.082, 6.807], [10.021, 4.987, 6.048], [7.791, 7.989, 6.273], [2.642, 0.963, 6.443], [6.151, 4.342, 5.439], [6.517, 0.387, 7.758], [3.207, 7.174, 11.321], [0.554, 9.374, 11.132], [4.006, 9.572, 9.864], [4.775, 1.578, 10.966], [9.66, 3.036, 7.969], [7.203, 5.557, 10.278], [9.029, 7.041, 8.72], [10.364, 6.546, 6.189], [6.956, 3.012, 5.983], [6.589, 1.735, 8.643], [8.534, 3.008, 5.586], [9.867, 3.431, 6.394], [10.319, 4.374, 12.88], [5.9, 8.257, 11.493], [7.341, 9.453, 5.72], [6.042, 7.367, 23.176], [8.434, 9.116, 21.168], [3.234, 0.366, 23.123], [8.304, 2.114, 19.054], [5.713, 2.117, 21.365], [9.851, 0.363, 21.654], [6.041, 0.367, 23.176], [3.185, 9.118, 21.166], [0.234, 7.313, 17.814], [1.792, 3.732, 18.902], [1.759, 0.342, 19.276], [2.955, 2.07, 19.06], [0.226, 4.038, 17.521], [7.186, 9.116, 22.753], [7.068, 3.815, 19.228], [0.376, 0.445, 17.73], [4.6, 7.367, 21.649], [6.945, 2.029, 17.454], [2.836, 9.105, 19.12], [3.004, 2.952, 14.625], [4.278, 7.407, 19.331], [5.713, 5.616, 21.364], [3.184, 2.118, 21.167], [0.792, 0.363, 23.179], [3.184, 5.62, 21.167], [4.824, 7.512, 15.877], [8.482, 3.867, 23.128], [8.131, 5.564, 19.086], [1.937, 5.614, 22.754], [6.041, 3.868, 23.178], [0.462, 9.115, 21.366], [0.264, 4.041, 15.613], [7.187, 5.616, 22.754], [1.937, 2.114, 22.754], [6.751, 5.631, 17.493], [7.186, 2.115, 22.754], [0.792, 3.864, 23.182], [3.232, 3.866, 23.122], [2.876, 10.23, 14.83], [4.286, 3.829, 19.504], [8.434, 2.118, 21.17], [5.638, 3.844, 17.713], [1.746, 7.356, 19.335], [3.234, 7.367, 23.125], [9.85, 7.364, 21.654], [4.601, 3.867, 21.65], [5.399, 0.61, 15.687], [9.566, 3.885, 19.493], [8.058, 9.972, 15.234], [2.854, 5.547, 19.008], [0.462, 5.614, 21.367], [9.462, 5.648, 17.565], [5.592, 3.682, 15.721], [9.554, 7.447, 19.47], [0.461, 2.115, 21.369], [5.649, 0.358, 17.842], [9.743, 2.134, 17.559], [4.355, 0.36, 19.523], [0.794, 7.364, 23.179], [1.938, 9.113, 22.753], [9.85, 3.864, 21.655], [6.58, 9.024, 17.562], [8.483, 7.367, 23.128], [8.483, 0.365, 23.126], [3.958, 9.532, 17.448], [8.054, 9.094, 19.142], [4.601, 0.368, 21.651], [3.503, 1.478, 15.718], [5.712, 9.117, 21.363], [9.357, 9.353, 17.568], [8.434, 5.618, 21.169], [1.534, 8.93, 17.369], [3.86, 5.113, 15.174], [2.175, 7.224, 14.758], [0.849, 2.705, 13.951], [10.597, 6.107, 14.364], [0.999, 9.493, 13.675], [1.61, 7.037, 11.553], [6.147, 9.107, 14.677], [4.34, 2.093, 17.577], [7.054, 2.013, 15.217], [7.076, 0.364, 19.318], [7.022, 7.323, 19.361], [4.175, 5.431, 17.486], [9.619, 0.397, 19.507], [10.394, 1.06, 9.852], [1.931, 1.63, 17.084], [3.036, 8.542, 15.897], [5.591, 7.23, 17.778], [1.494, 5.773, 17.43]]}, "run_times": ["melt and quench of 2 cells with the learned potential PET-MAD, 64 runs (162 atoms): 1,901 to 6,134 s each on 4 vCPUs (AMD EPYC, Intel Xeon).", "r²SCAN relaxation, 128 runs (162 atoms): 123 to 1,045 s each on 16 vCPUs (AMD EPYC, Intel Xeon).", "HSE06 single point, 4 runs (162 atoms): 644 to 1,051 s each on 16 vCPUs (Intel Xeon)."]}